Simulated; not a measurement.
{"material": "amorphous SiO₂/largely crystalline HfO₂ with an oxide layer of 75% Ba and 25% Pb", "family": "dipole layers between amorphous silica and largely crystalline hafnia", "design": {"dopant": "Pb", "codopant": "Ba", "share": 75}, "added_cations_1e14_per_cm2": {"Ba": 5.44, "Pb": 1.81}, "method": "Learned potentials made this structure. NEP89 quenched the two films, and PET-MAD relaxed them, and then, with every mass set to 25 u, melted the middle of the stack at 5000 K, held it at 3200 K for 4.5 ps, cooled it to 1400 K in 9 ps and then to 100 K, and relaxed it. r²SCAN at 500 eV (PAW, Γ point, dipole correction) then relaxed it for up to 12 steps, towards 0.12 eV/Å. Atoms tagged 0 stayed where the potentials put them, and those tagged 2 moved as one body. The undoped stacks' and crystalline oxides' values were calculated beforehand in the DFT code, with the same PAW files. A threshold shift is the vacuum step of a blank, which is the same stack with a layer of HfO₂, less this stack's.", "check_against_measurements": "This method missed its check: for six elements, differences between mean shifts were 0.32 V off, where 0.25 was allowed and predicting no change gives 0.44. That supports a large change's direction, and not its size. The other quantities are unchecked. No measured shift was compared for Ba. No measured shift was compared for Pb.", "limits": "There is no silicon channel, gate metal or fixed charge, and the layer was put at the interface by hand. The potentials have no explicit long-range electrostatics. PET-MAD's energies favour large dipoles more than r²SCAN's do, so it probably exaggerates differences between layers. The slab's free faces can set its gap. The melt's height is fixed by an assumed volume for each oxide, which the added thickness mostly repeats.", "note": "This is one small glass. Its step scatters from glass to glass by 0.6 to 1.2 V, depending on the layer, so only the mean of many is a prediction. A state's shares are as the DFT code divides it among the atoms, and another division would give other shares.", "zero_of_the_shifts": "The blank only adds HfO₂ to HfO₂, which should shift nothing, yet its vacuum step lies 0.26 ± 0.05 V from that of the stack with no layer, for an unknown cause. So the zero of these shifts is unsure by about that much, and those from the blank were mostly more negative than the measured ones.", "threshold_shift_of_all_cells_V": {"mean": -1.368, "standard_error": 0.085, "cells": 128, "mean_from_the_stack_with_no_layer": -1.103}, "r2SCAN": {"vacuum_step_hafnia_less_silica_eV": 0.757, "slab_gap_eV": 3.433, "highest_filled_state_shares": {"O": 0.95, "Si": 0.0, "Hf": 0.04, "Ba": 0.01, "Pb": 0.0}, "lowest_empty_state_shares": {"O": 0.55, "Si": 0.16, "Hf": 0.0, "Ba": 0.04, "Pb": 0.25}, "threshold_shift_V": -2.306, "largest_force_left_eV_per_angstrom": 0.112, "dopants": {"Ba": {"effective_coordination_number": 5.96, "oxygen_bond_angstrom": 2.726, "share_of_its_oxygens_on_Si": 0.46, "share_of_its_oxygens_on_Hf": 0.66}, "Pb": {"effective_coordination_number": 3.73, "oxygen_bond_angstrom": 2.357, "share_of_its_oxygens_on_Si": 1.0, "share_of_its_oxygens_on_Hf": 0.0}}, "Si_O_Si_bridges": 42, "oxygens_on_one_Si": 12, "O_O_bonds": 0}, "structure_from_the_learned_potentials": {"cell_angstrom": [10.5, 10.5, 30.0], "elements": "O O Si O O O O O O O Si O O O Si Si O O Si Si O O Si Si O O Si O Si Si O Si Si Si Si Si O Si Si O Si O Si O O O O O Si O O O O O O Si O O O O O O O Si O O Si O O O O O Hf O O Hf O O O O O Hf Hf Hf O Hf O O O O Hf O O O Hf O O Hf Hf O O O O O O O Hf O O O Hf Hf Hf O O O O O O O O Hf O O O Hf Hf Hf O Hf O Hf O O Hf O O O O Hf Hf Hf O O O Ba Ba Ba Pb O Ba O O O O Ba Ba O Pb O", "tags": "0101110100101101000010010111110001110000000001010000111101111101111110002112122122111122222122111122112112122111211221212211211212222112112212211111111111111111", "positions_angstrom": [[8.918, 8.432, 8.535], [2.322, 8.418, 12.016], [9.775, 1.052, 7.302], [7.902, 10.214, 10.22], [9.726, 8.544, 11.042], [5.839, 0.689, 11.453], [4.837, 8.443, 8.133], [9.4, 6.992, 13.32], [6.283, 1.078, 8.749], [0.777, 1.049, 6.714], [5.913, 10.258, 12.814], [5.702, 6.305, 5.705], [0.454, 1.326, 11.466], [5.06, 6.658, 10.179], [7.134, 6.383, 6.577], [1.774, 1.722, 12.356], [3.78, 4.45, 5.45], [2.109, 9.531, 5.589], [1.842, 8.138, 6.431], [5.511, 2.351, 8.104], [2.897, 0.614, 12.025], [2.535, 3.349, 7.404], [4.111, 5.93, 6.101], [8.076, 3.881, 10.597], [6.579, 3.515, 7.881], [0.413, 3.011, 16.113], [0.73, 0.816, 9.895], [3.567, 5.389, 12.195], [0.181, 5.985, 13.481], [8.47, 8.701, 10.084], [4.159, 5.885, 7.725], [8.142, 3.76, 7.603], [2.794, 3.078, 8.973], [0.283, 1.915, 14.991], [2.282, 4.701, 11.522], [8.944, 3.567, 13.438], [8.94, 2.442, 7.002], [2.239, 0.499, 6.288], [9.228, 8.556, 6.945], [8.087, 7.658, 6.175], [5.133, 6.892, 8.568], [8.111, 5.044, 6.578], [3.501, 2.99, 6.139], [4.367, 2.756, 9.172], [4.866, 2.257, 6.629], [9.13, 3.82, 11.812], [2.849, 6.98, 5.782], [6.914, 4.972, 10.93], [3.508, 9.333, 8.463], [3.264, 0.193, 7.569], [6.653, 6.576, 8.119], [2.259, 8.384, 8.0], [7.371, 7.623, 10.514], [7.463, 3.726, 13.969], [9.534, 2.104, 13.93], [3.328, 9.614, 11.567], [0.204, 7.961, 6.487], [2.386, 4.406, 9.899], [7.372, 2.419, 10.658], [6.269, 6.74, 12.773], [4.609, 9.292, 12.556], [1.286, 9.85, 9.899], [8.663, 4.085, 9.114], [6.886, 0.928, 10.241], [3.809, 9.608, 10.025], [1.335, 6.639, 14.391], [6.393, 6.538, 11.184], [1.878, 1.869, 9.443], [2.386, 3.176, 12.106], [9.102, 10.183, 6.693], [2.8, 1.732, 5.357], [9.939, 0.973, 8.922], [10.265, 7.888, 24.217], [4.785, 7.923, 20.456], [6.467, 2.07, 19.754], [6.765, 2.64, 24.219], [1.518, 5.154, 21.037], [1.518, 3.933, 24.591], [3.265, 1.165, 22.829], [6.346, 9.856, 18.506], [10.263, 9.139, 22.633], [3.265, 2.638, 24.217], [6.156, 0.468, 15.921], [10.311, 4.264, 20.338], [5.147, 7.031, 17.593], [9.304, 10.206, 16.842], [8.515, 1.494, 24.643], [3.265, 6.416, 22.831], [6.766, 6.415, 22.831], [8.513, 9.183, 24.591], [8.515, 5.302, 23.118], [8.871, 8.554, 17.805], [10.266, 6.417, 22.827], [1.514, 1.492, 24.641], [3.03, 9.142, 20.385], [5.037, 10.452, 20.945], [3.484, 5.26, 19.001], [10.198, 1.041, 20.364], [3.265, 7.889, 24.218], [5.014, 1.492, 24.643], [1.384, 10.441, 21.001], [10.266, 0.462, 18.507], [10.264, 1.166, 22.83], [3.711, 2.426, 19.52], [0.318, 0.424, 15.67], [5.016, 6.742, 24.643], [5.011, 0.982, 19.034], [6.764, 9.138, 22.634], [10.264, 3.89, 22.637], [8.504, 10.26, 20.913], [6.588, 9.183, 20.449], [5.278, 6.227, 19.373], [6.766, 7.888, 24.218], [6.248, 9.014, 15.743], [1.055, 2.648, 20.09], [5.011, 3.933, 24.592], [8.511, 3.935, 24.593], [4.838, 1.36, 17.002], [6.765, 1.166, 22.831], [5.075, 4.802, 21.009], [8.517, 6.742, 24.643], [5.015, 0.052, 23.118], [10.309, 5.183, 18.611], [10.017, 4.625, 14.091], [3.265, 3.889, 22.633], [3.167, 4.002, 20.49], [7.072, 3.736, 20.49], [1.514, 0.053, 23.116], [7.542, 6.672, 15.918], [5.015, 5.303, 23.119], [5.014, 9.183, 24.591], [8.513, 0.054, 23.118], [6.764, 3.888, 22.635], [0.929, 5.514, 12.009], [6.904, 7.96, 17.4], [1.513, 9.183, 24.589], [8.944, 2.703, 20.293], [8.584, 5.202, 21.041], [3.265, 9.137, 22.634], [10.265, 2.639, 24.219], [7.713, 7.744, 14.254], [1.514, 5.303, 23.119], [1.514, 6.742, 24.643], [3.376, 10.22, 18.811], [5.642, 0.857, 14.0], [8.516, 4.292, 16.847], [1.85, 6.476, 17.549], [9.872, 7.775, 20.237], [3.543, 7.095, 13.652], [1.811, 7.895, 19.581], [2.019, 1.676, 17.699], [8.925, 9.064, 15.143], [7.23, 9.412, 13.044], [7.107, 7.486, 19.502], [6.743, 4.833, 18.886], [10.473, 9.55, 13.267], [5.354, 3.32, 12.727], [7.911, 1.085, 16.505], [1.001, 7.625, 10.146], [1.542, 1.664, 13.938]]}, "structure_after_r2SCAN": {"cell_angstrom": [10.5, 10.5, 30.0], "elements": "O O Si O O O O O O O Si O O O Si Si O O Si Si O O Si Si O O Si O Si Si O Si Si Si Si Si O Si Si O Si O Si O O O O O Si O O O O O O Si O O O O O O O Si O O Si O O O O O Hf O O Hf O O O O O Hf Hf Hf O Hf O O O O Hf O O O Hf O O Hf Hf O O O O O O O Hf O O O Hf Hf Hf O O O O O O O O Hf O O O Hf Hf Hf O Hf O Hf O O Hf O O O O Hf Hf Hf O O O Ba Ba Ba Pb O Ba O O O O Ba Ba O Pb O", "tags": "0101110100101101000010010111110001110000000001010000111101111101111110002112122122111122222122111122112112122111211221212211211212222112112212211111111111111111", "positions_angstrom": [[8.918, 8.432, 8.535], [2.245, 8.364, 11.955], [9.775, 1.052, 7.302], [7.872, 10.152, 10.195], [9.712, 8.474, 11.011], [5.87, 0.605, 11.513], [4.837, 8.443, 8.133], [9.149, 6.669, 13.098], [6.283, 1.078, 8.749], [0.777, 1.049, 6.714], [5.889, 10.07, 12.823], [5.702, 6.305, 5.705], [0.392, 1.179, 11.437], [5.002, 6.618, 10.155], [7.134, 6.383, 6.577], [1.641, 1.553, 12.417], [3.78, 4.45, 5.45], [2.109, 9.531, 5.589], [1.842, 8.138, 6.431], [5.511, 2.351, 8.104], [2.864, 0.546, 12.067], [2.535, 3.349, 7.404], [4.111, 5.93, 6.101], [8.033, 3.831, 10.575], [6.579, 3.515, 7.881], [0.185, 2.741, 16.075], [0.74, 0.772, 9.871], [3.467, 5.217, 12.269], [0.018, 5.841, 13.351], [8.439, 8.638, 10.088], [4.159, 5.885, 7.725], [8.142, 3.76, 7.603], [2.794, 3.078, 8.973], [-0.045, 1.658, 14.953], [2.182, 4.557, 11.574], [8.866, 3.495, 13.375], [8.94, 2.442, 7.002], [2.239, 0.499, 6.288], [9.228, 8.556, 6.945], [8.087, 7.658, 6.175], [5.133, 6.892, 8.568], [8.111, 5.044, 6.578], [3.501, 2.99, 6.139], [4.367, 2.756, 9.172], [4.866, 2.257, 6.629], [9.101, 3.766, 11.764], [2.849, 6.98, 5.782], [6.848, 4.901, 10.858], [3.508, 9.333, 8.463], [3.264, 0.193, 7.569], [6.653, 6.576, 8.119], [2.259, 8.384, 8.0], [7.334, 7.554, 10.509], [7.372, 3.724, 13.846], [9.294, 1.979, 13.836], [3.282, 9.55, 11.562], [0.204, 7.961, 6.487], [2.373, 4.332, 9.951], [7.338, 2.368, 10.643], [6.09, 6.575, 12.706], [4.574, 9.143, 12.48], [1.282, 9.804, 9.794], [8.663, 4.085, 9.114], [6.862, 0.87, 10.256], [3.789, 9.609, 10.023], [1.107, 6.641, 14.23], [6.334, 6.452, 11.134], [1.887, 1.846, 9.438], [2.173, 3.055, 12.226], [9.102, 10.183, 6.693], [2.8, 1.732, 5.357], [9.939, 0.973, 8.922], [9.552, 6.886, 23.999], [4.113, 6.973, 20.127], [5.783, 1.088, 19.668], [6.051, 1.638, 24.002], [0.809, 4.241, 20.812], [0.804, 2.932, 24.373], [2.551, 0.163, 22.612], [5.631, 9.006, 18.254], [9.55, 8.138, 22.416], [2.552, 1.637, 24.0], [5.64, -0.188, 15.962], [9.593, 3.334, 20.156], [4.649, 6.106, 17.226], [8.777, 9.601, 16.76], [7.802, 0.493, 24.426], [2.551, 5.414, 22.614], [6.053, 5.413, 22.613], [7.8, 8.182, 24.374], [7.802, 4.301, 22.901], [8.192, 7.969, 17.678], [9.552, 5.416, 22.61], [0.8, 0.491, 24.424], [2.329, 8.162, 20.131], [4.337, 9.458, 20.74], [2.828, 4.31, 18.687], [9.551, 0.14, 20.234], [2.552, 6.887, 24.001], [4.301, 0.491, 24.425], [0.683, 9.435, 20.788], [9.81, -0.392, 18.381], [9.551, 0.164, 22.613], [3.029, 1.51, 19.475], [-0.294, 0.191, 15.597], [4.302, 5.741, 24.426], [4.293, 0.074, 18.94], [6.051, 8.137, 22.417], [9.551, 2.888, 22.419], [7.806, 9.301, 20.689], [5.922, 8.25, 20.245], [4.605, 5.301, 19.026], [6.053, 6.886, 24.0], [5.919, 8.396, 15.48], [0.365, 1.731, 19.943], [4.297, 2.932, 24.374], [7.798, 2.933, 24.376], [4.176, 0.595, 16.923], [6.052, 0.164, 22.614], [4.384, 3.928, 20.764], [7.804, 5.741, 24.426], [4.301, -0.949, 22.901], [9.55, 4.332, 18.466], [10.032, 4.444, 14.04], [2.551, 2.887, 22.416], [2.492, 3.161, 20.293], [6.366, 2.798, 20.289], [0.8, -0.949, 22.898], [7.226, 6.109, 15.725], [4.301, 4.301, 22.901], [4.301, 8.181, 24.374], [7.8, -0.948, 22.901], [6.051, 2.886, 22.418], [0.83, 5.415, 11.917], [6.325, 7.228, 17.21], [0.8, 8.182, 24.372], [8.245, 1.767, 20.048], [7.856, 4.244, 20.826], [2.552, 8.136, 22.416], [9.552, 1.637, 24.002], [7.474, 7.333, 14.187], [0.801, 4.302, 22.901], [0.8, 5.741, 24.426], [2.676, 9.314, 18.605], [5.499, 0.551, 14.072], [7.815, 3.607, 16.724], [1.07, 5.381, 17.205], [9.248, 6.876, 20.011], [3.387, 6.989, 13.658], [1.162, 6.923, 19.253], [1.43, 0.888, 17.611], [8.828, 8.454, 15.113], [7.19, 9.195, 13.033], [6.476, 6.599, 19.23], [6.035, 3.855, 18.639], [10.323, 9.256, 13.338], [5.263, 3.153, 12.72], [7.357, 0.486, 16.55], [0.983, 7.564, 10.114], [1.266, 1.317, 13.962]]}, "run_times": ["melt and quench of 2 cells with the learned potential PET-MAD, 64 runs (160 atoms): 2,989 to 5,808 s each on 4 vCPUs (AMD EPYC, Intel Xeon).", "r²SCAN relaxation, 128 runs (160 atoms): 133 to 1,210 s each on 16 vCPUs (AMD EPYC, Intel Xeon).", "HSE06 single point, 4 runs (160 atoms): 426 to 1,100 s each on 16 vCPUs (AMD EPYC, Intel Xeon)."]}